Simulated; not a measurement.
{"formula": "K3Cd2OsO6", "space_group": "C2/m", "property": "relaxed structure and formation energy", "method": {"name": "r²SCAN", "program": "dft", "known_error": "On oxides and halides in our tests, it missed measured formation enthalpies by 0.07 eV per atom and volumes by 1% on average. Its competing phases and elements may have used any of our builds. Put on one zero, their energies agreed within 0.13 meV per atom in nine of ten, but about one magnetic run in fifty ended in another state."}, "notes": ["A learned potential took the relaxation's first steps, and DFT finished it. No distortion of lower symmetry was looked for, except any that an order of spins or orbitals brings, so the crystal may be unstable against one.", "The values with spin–orbit coupling rest on a further run, with no atom moved and the spins started along c. All the others leave it out.", "The hull is built from a list of measured and predicted phases of these elements, in the same method. Most of those were relaxed by a learned potential and then loosely by DFT, which in a few left the potential's cell as it was.", "In our tests the cohesive energies of 22 transition metals missed by 0.4 eV per atom on average, and a compound carries its elements' errors in proportion.", "A label such as K1 counts that element's sites, in the structure's order.", "The formation energy is relative to bcc K, hcp Cd, hcp Os and O₂ molecules.", "Our list of phases has no other structure of this formula, so none was compared.", "Its gap is called direct or indirect in the zone of the magnetic cell, which is twice as large as the crystal's primitive cell and folds its bands.", "The magnetic orders were compared without spin–orbit coupling, which is strong on Os, and can change which is lowest.", "r²SCAN can choose the wrong magnetic order, or give one to a crystal that really has none."], "caution": "Some of these results are doubtful; see the notes after them.", "values": {"formation_energy_eV_per_atom": -1.436, "energy_above_hull_meV_per_atom": 8, "cohesive_energy_eV_per_atom": 3.92, "band_gap_eV": 1.19, "gap_is_direct": false, "least_direct_gap_eV": 1.26, "density_g_per_cm3": 6.02, "volume_Å3_per_atom": 14.45, "magnetic_order": "antiferromagnetic", "kind_of_order_is_decided_in_this_method": true, "net_moment_μB_per_formula_unit": 0.0, "formation_energy_with_spin_orbit_eV_per_atom": -1.437, "band_gap_with_spin_orbit_eV": 1.12, "dimensions_of_bonding": 3, "is_polar": false, "nearest_neighbours_Å": {"Os–O": 1.99, "Cd–O": 2.35, "K–O": 2.62}, "neighbours": {"K1": "6 O (4 at 2.62 and 2 at 2.89 Å)", "K2": "6 O (2 at 2.63, 2 at 2.65 and 2 at 2.85 Å)", "Cd": "6 O (4 at 2.35 and 2 at 2.36 Å) [CdO₆ octahedron, angles 72 to 100°]", "Os": "6 O (4 at 1.99 and 2 at 2.00 Å) [OsO₆ octahedron]", "O1": "1 Os at 2.00 Å, 2 Cd at 2.36 Å and 3 K (2 at 2.65 and 1 at 2.89 Å)", "O2": "1 Os at 1.99 Å, 2 Cd at 2.35 Å and 3 K (1 at 2.62, 1 at 2.63 and 1 at 2.85 Å)"}, "shortest_distances_of_other_pairs_Å": {"K–K": 3.27, "Cd–Cd": 3.33, "Cd–Os": 3.35, "K–Cd": 3.52, "K–Os": 3.55}, "lowest_mixture_of_other_formulas": [{"formula": "K4OsO5", "space_group": "P-1", "share_of_atoms": 0.556, "formation_energy_eV_per_atom": -1.57, "structure_is_by_analogy": true}, {"formula": "CdO", "space_group": "Fm-3m", "share_of_atoms": 0.333, "formation_energy_eV_per_atom": -1.257, "structure_is_from": "the Materials Project"}, {"formula": "K2OsO4", "space_group": "Amm2", "share_of_atoms": 0.097, "formation_energy_eV_per_atom": -1.574, "structure_is_from": "our own calculations"}, {"formula": "Os", "share_of_atoms": 0.014}], "energy_above_that_mixture_meV_per_atom": 8}, "structure": {"cell": {"a": 5.805, "b": 10.032, "c": 6.262, "beta": 108.04}, "sites": [["K", "2a", 0, 0, 0], ["K", "4g", 0, 0.326, 0], ["Cd", "4h", 0, 0.1658, 0.5], ["Os", "2d", 0, 0.5, 0.5], ["O", "4i", 0.2764, 0, 0.6871], ["O", "8j", 0.2051, 0.3562, 0.6835]], "relaxed_in": "r²SCAN", "before_relaxation": {"source": "a calculated one from the Alexandria database", "space_group": "C2/m", "cell": {"a": 5.907, "b": 10.213, "c": 6.343, "beta": 108.17}, "sites": [["K", "2a", 0, 0, 0], ["K", "4g", 0, 0.3279, 0], ["Cd", "4h", 0, 0.1661, 0.5], ["Os", "2d", 0, 0.5, 0.5], ["O", "4i", 0.278, 0, 0.6862], ["O", "8j", 0.205, 0.357, 0.6844]]}}, "notes_on_the_results": {"notes": ["Through its 6 O, Cd shares edges with 3 Cd and 3 Os. Through its 6 O, Os shares edges with 6 Cd. That count leaves out K.", "A non-collinear magnetic order, of which none was calculated, is likely to be lower.", "Without a U, the gap in r²SCAN of a compound with moments on an open d shell can be several times too narrow."]}, "run_times": {"relaxation_and_ground_state": ["The learned potential PET-MAD, first guess at the structure, which DFT may not use (12 atoms): 18 s on 4 vCPUs (AMD EPYC).", "r²SCAN single point, 6 runs (12 atoms): from 14 s (84 k-points, light settings) to 21 s (90 k-points, spin-polarised, light settings) on 4 vCPUs (Intel Xeon), summing to 1.9 min.", "r²SCAN single point, 8 runs (spin-polarised): from 10 s (24 atoms, 42 k-points, light settings) to 30 s (12 atoms, 240 k-points) on 16 vCPUs (Intel Xeon), summing to 2.4 min.", "r²SCAN relaxation, 2 runs (spin-polarised): 16 s (12 atoms, 5×5×5 k-mesh, 6 steps) and 25 s (24 atoms, 30 k-points, 4 steps) on 16 vCPUs (Intel Xeon).", "r²SCAN single point with band energies, 3 runs (24 atoms, spin-polarised): from 20 s (24 k-points, bands at 10 k-points) to 88 s (120 k-points, bands at 69 k-points) on 16 vCPUs (Intel Xeon), summing to 2.5 min.", "r²SCAN+SOC single point with band energies (24 atoms, 24 k-points, bands at 10 k-points): 52 s on 16 vCPUs (Intel Xeon).", "Together these used 1.9 vCPU-hours."]}}